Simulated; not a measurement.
{"formula": "Sr2LaSbO6", "space_group": "R-3", "property": "phonon spectrum", "method": {"name": "harmonic phonons by finite displacements in r²SCAN", "program": "The DFT code for the forces and phonopy 4.13 for the interpolation, with our own scripts for the force constants and sums", "known_error": "In our tests of r²SCAN on insulators without moments, the highest optical frequency at Γ, without any longitudinal shift, was typically 1.3% from the measured one (91 crystals) and the entropy at 298 K 1.2% (62), with nine in ten within about 6 and 4%, but one soft polar mode was 30% too low."}, "notes": ["The force constants are from frozen waves at 4 distinct wavevectors, on a superlattice that is at least 11 Å across.", "The LO–TO splitting is from Born charges and ε∞ found by perturbation theory with r²SCAN.", "The sums over the modes are given whether or not the crystal survives to each temperature, and leave out anharmonicity and thermal expansion.", "An instability between the calculated wavevectors could be missed, as could a weak one to a uniform strain.", "The Debye temperature is that of a Debye spectrum with the same mean frequency, and can lie far from the usual one, which rests on the sound waves.", "The dispersion's lines are in the reciprocal axes of the conventional cell, and run from Γ up to the wave that doubles the primitive cell. A point with * is interpolated, which is least sure for the lowest branches, and can make a real mode imaginary. At ζ = 0 the longitudinal modes have their shift for that direction.", "Wavevectors q are in the reciprocal axes of the conventional cell.", "The values leave out spin–orbit coupling.", "The remaining notes are on the crystal's structure and ground state.", "The gap in r²SCAN is typically 20 to 30% too narrow, by our tests."], "caution": "The crystal's structure or ground state is in some doubt; see the notes after the results.", "values": {"has_imaginary_modes": false, "highest_frequency_cm-1": 712, "optical_frequencies_at_gamma_cm-1": [92, 92, 97, 98, 139, 139, 160, 175, 175, 182, 182, 235, 235, 269, 318, 323, 350, 350, 366, 398, 398, 524, 524, 571, 577, 577, 712], "frequencies_at_zone_boundary_cm-1": {"q = (1/2, 0, 1/2)": [40, 64, 73, 79, 94, 110, 122, 130, 135, 159, 165, 181, 189, 195, 239, 248, 270, 314, 336, 344, 362, 384, 425, 448, 498, 517, 583, 588, 699, 700], "q = (0, 0, 3/2)": [53, 53, 71, 96, 112, 112, 147, 147, 161, 175, 175, 179, 187, 187, 230, 255, 255, 332, 370, 370, 378, 378, 398, 403, 511, 511, 582, 582, 694, 706], "q = (0, 1/2, 1)": [63, 72, 78, 82, 100, 115, 118, 129, 136, 146, 159, 172, 178, 206, 242, 256, 265, 309, 334, 354, 376, 380, 423, 442, 530, 564, 574, 578, 662, 700]}, "dispersion_cm-1": {"(ζ, 0, 0)": {"ζ = 0": [0, 0, 0, 92, 92, 97, 98, 139, 149, 160, 175, 175, 182, 223, 235, 242, 269, 318, 323, 350, 366, 398, 398, 445, 524, 524, 571, 577, 688, 712], "ζ = 3/4*": [63, 70, 77, 90, 97, 100, 121, 146, 147, 156, 162, 179, 192, 205, 237, 249, 267, 321, 337, 360, 363, 386, 417, 429, 514, 532, 567, 590, 690, 701], "ζ = 3/2": [63, 72, 78, 82, 100, 115, 118, 129, 136, 146, 159, 172, 178, 206, 242, 256, 265, 309, 334, 354, 376, 380, 423, 442, 530, 564, 574, 578, 662, 700]}, "(ζ, ζ, 0)": {"ζ = 0": [0, 0, 0, 92, 92, 97, 98, 139, 149, 160, 175, 175, 182, 223, 235, 242, 269, 318, 323, 350, 366, 398, 398, 445, 524, 524, 571, 577, 688, 712], "ζ = 1/3*": [53, 65, 75, 83, 90, 107, 124, 131, 141, 149, 162, 175, 187, 199, 238, 261, 267, 310, 337, 344, 364, 383, 434, 438, 510, 552, 570, 583, 686, 698], "ζ = 1/2": [63, 72, 78, 82, 100, 115, 118, 129, 136, 146, 159, 172, 178, 206, 242, 256, 265, 309, 334, 354, 376, 380, 423, 442, 530, 564, 574, 578, 662, 700]}, "(0, 0, ζ)": {"ζ = 0": [0, 0, 0, 92, 92, 98, 129, 139, 139, 175, 175, 182, 182, 217, 235, 235, 269, 318, 350, 350, 366, 398, 398, 404, 524, 524, 577, 577, 682, 712], "ζ = 3/4*": [35, 35, 79, 98, 98, 99, 118, 153, 153, 165, 165, 187, 187, 205, 246, 246, 248, 327, 355, 355, 383, 393, 393, 404, 517, 517, 580, 580, 686, 711], "ζ = 3/2": [53, 53, 71, 96, 112, 112, 147, 147, 161, 175, 175, 179, 187, 187, 230, 255, 255, 332, 370, 370, 378, 378, 398, 403, 511, 511, 582, 582, 694, 706]}}, "density_of_states": {"bin_width_cm-1": 40, "percent_of_modes": [1, 9, 12, 13, 9, 5, 7, 3, 7, 7, 5, 1, 3, 4, 7, 0, 1, 6]}, "mean_frequency_cm-1": 291, "mean_frequency_by_element_cm-1": {"Sr": 122, "La": 150, "Sb": 243, "O": 378}, "debye_temperature_of_the_mean_frequency_K": 558, "widest_gap_cm-1": 72, "branch_groups": [{"branches": 17, "range_cm-1": [0, 275], "kinetic_energy_percent": {"O": 37, "Sr": 35, "La": 17, "Sb": 11}}, {"branches": 7, "range_cm-1": [308, 448], "kinetic_energy_percent": {"O": 85, "Sb": 12}}, {"branches": 4, "range_cm-1": [498, 590], "kinetic_energy_percent": {"O": 96}}, {"branches": 2, "range_cm-1": [662, 712], "kinetic_energy_percent": {"O": 96}}], "zero_point_energy_meV_per_atom": 54.1, "vibrational_free_energy_meV_per_atom": {"50 K": 54, "100 K": 51, "200 K": 38, "298 K": 16, "600 K": -89, "1000 K": -286}, "vibrational_entropy_J_per_K_mol_atoms": {"50 K": 2.5, "100 K": 7.8, "200 K": 17.5, "298 K": 25.1, "600 K": 40.7, "1000 K": 53.0}, "isochoric_heat_capacity_J_per_K_mol_atoms": {"50 K": 4.9, "100 K": 10.7, "200 K": 17.3, "298 K": 20.5, "600 K": 23.6, "1000 K": 24.4}, "isochoric_specific_heat_at_298_K_J_per_g_K": 0.386, "mean_on_site_force_constant_N_per_m": {"Sr": 99, "La": 230, "Sb": 571, "O": 166}, "rms_displacement_along_one_axis_at_298_K_Å": {"Sr": 0.104, "La": 0.075, "Sb": 0.06, "O": 0.113}, "rms_displacement_along_one_axis_at_0_K_Å": {"Sr": 0.044, "La": 0.032, "Sb": 0.029, "O": 0.064}, "rms_displacement_by_axis_at_298_K_Å": {"Sr": {"c": 0.118, "perpendicular to c": 0.096}, "La": {"c": 0.078, "perpendicular to c": 0.073}, "Sb": {"c": 0.062, "perpendicular to c": 0.059}, "O": {"c": 0.123, "perpendicular to c": 0.107}}}, "structure": {"cell": {"a": 6.062, "c": 14.357}, "sites": [["Sr", "6c", 0, 0, 0.2623], ["La", "3a", 0, 0, 0], ["Sb", "3b", 0, 0, 0.5], ["O", "18f", 0.0404, 0.433, 0.2475]], "relaxed_in": "r²SCAN", "starting_structure": "a calculated one from the Open Quantum Materials Database"}, "ground_state": {"method": "r²SCAN", "program": "dft", "energy_above_hull_meV_per_atom": 12, "magnetic_order": "none"}, "notes_on_the_results": {"notes": ["The optical frequencies at Γ are without the shift of the longitudinal modes, which takes none above the highest.", "The zone's boundary is listed only where a wave doubles the cell. The softest mode there has 45% of its kinetic energy on Sr, 30% on La and 25% on O, and moves the atoms mostly perpendicular to c. O moves furthest.", "The remaining notes are on the crystal's structure and ground state.", "The crystal lies 12 meV per atom above another structure of this formula, one from the Materials Project in space group P2_1/c."]}, "run_times": {"this_property": ["r²SCAN single point, 51 runs: from 7 s (10 atoms, 4×4×4 k-mesh) to 39 s (20 atoms, 32 k-points) on 4 vCPUs, summing to 17 min.", "r²SCAN DFPT permittivity and Born charges with their ground state (10 atoms, 4×4×4 k-mesh, further k-points of its own for the field's response): 9 s on 16 vCPUs (AMD EPYC).", "phonopy, phonon spectrum and thermal properties from given force constants (10 atoms): 3 s on 4 vCPUs (AMD EPYC).", "phonopy, phonon density of states from given force constants (10 atoms): 2 s on 4 vCPUs (AMD EPYC).", "phonopy, phonon dispersion from given force constants (10 atoms): 2 s on 4 vCPUs (AMD EPYC).", "Together these used 71 vCPU-minutes."]}}